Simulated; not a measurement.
{"formula": "LaAuInGa2", "space_group": "Imm2", "property": "plasma frequency and Fermi velocity", "method": {"name": "r²SCAN", "program": "The DFT code and BoltzTraP2 26.3.1", "known_error": "In our tests on 28 metals, its plasma frequencies missed the measured ones by 13% in the median and were mostly too high, most of all in the magnets Fe and FeSn, at 1.7 and 2.6 times the measured."}, "notes": ["BoltzTraP2 interpolated the bands from 322 irreducible k-points. The sums over the Fermi surface are at 300 K, without spin–orbit coupling. The plasma frequency is Drude's, unscreened. All electrons are taken to have one mean free path λ, which isn't calculated. Correlations that make electrons heavier are left out."], "values": {"plasma_frequency_eV": 3.97, "rms_fermi_velocity_1e5_m_per_s": 7.24, "resistivity_times_mean_free_path_1e-16_ohm_m2": 24.0, "lowest_plasma_frequency_eV": 3.32, "highest_plasma_frequency_eV": 4.38, "resistivity_times_mean_free_path_along_best_axis_1e-16_ohm_m2": 21.5, "resistivity_times_mean_free_path_along_worst_axis_1e-16_ohm_m2": 29.1}, "structure": {"cell": {"a": 4.38, "b": 4.491, "c": 11.256}, "sites": [["La", "2a", 0, 0, 0], ["Au", "2a", 0, 0, 0.37], ["In", "2b", 0, 0.5, 0.2371], ["Ga", "2a", 0, 0, 0.5909], ["Ga", "2b", 0, 0.5, 0.7369]], "relaxed_in": "r²SCAN", "starting_structure": "a calculated one from the Alexandria database"}, "ground_state": {"method": "r²SCAN", "program": "dft", "energy_above_hull_meV_per_atom": 12, "magnetic_order": "none"}, "notes_on_the_results": {"notes": ["The plasma frequency is 4.38 eV along a, 4.13 along b and 3.32 along c, with a root mean square of 3.97. On their own k-mesh, these sums have 0.25 states per eV and atom at the Fermi level.", "The resistivity times λ is 21.5 × 10⁻¹⁶ Ω m² along a, 22.7 along b and 29.1 along c, with a harmonic mean of 24.0."]}, "run_times": {"this_property": ["r²SCAN single point with band energies, 3 runs (5 atoms, 392 k-points): from 20 s (bands at 143 k-points) to 31 s (bands at 320 k-points) on 4 vCPUs (AMD EPYC), summing to 81 s.", "BoltzTraP2, band interpolation and Boltzmann transport, 2 runs (5 atoms, 4 bands): 7 s (143 irreducible k-points) and 8 s (322 irreducible k-points) on 4 vCPUs (AMD EPYC).", "Together these used 6.4 vCPU-minutes."]}}